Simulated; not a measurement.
{"formula": "Eu3Os2O10", "space_group": "C2/m", "property": "Mössbauer parameters", "of": {"nucleus": "151Eu"}, "method": {"name": "r²SCAN", "program": "dft", "known_error": "In our tests its isomer shifts missed 26 measured ones by 1.3 mm/s on average, of a range of 14."}, "notes": ["The parameters are for atoms at rest. Velocities are for the γ ray of 21.54 keV. The coupling is eQVzz, for the ground level's tabulated quadrupole moment Q of +903 mb (Stone, IAEA, INDC(NDS)-0833, 2021). A site's number counts its element's sites in the structure's order.", "The isomer shift is against EuF₃, from the density at the nucleus by a straight line that is fitted to the measured shifts of 26 sites. It spreads the shifts of Eu(II) about half as widely again as they are measured. For Eu(III) it has held only in oxides and a fluoride. Beside Cl and Br, r²SCAN left that ion partly divalent, and its shift 4 mm/s too low. We haven't compared this nucleus's calculated couplings with measured ones.", "Spin–orbit coupling is left out, which can move the gradients at and beside Eu and Os. In our tests it moved some heavy elements' by next to nothing, and Bi's in Bi₂Se₃ by over half.", "The gradients are those of the magnetic state, whose order, uneven filling of the orbitals or slight distortion can give a site a gradient or an asymmetry that the structure's symmetry forbids.", "In a metal, Eu that is really trivalent or of intermediate valence can come out too nearly divalent, with a shift that is several mm/s too low.", "The remaining notes are on the crystal's structure and ground state.", "r²SCAN can make the volume of a compound of divalent Eu 5% too small. It also binds trivalent Eu too weakly, by about 0.6 eV for each Eu atom beyond its usual error, in our test against measurement.", "r²SCAN can choose the wrong magnetic order in a metal."], "caution": "The crystal's structure or ground state is in some doubt; see the notes after the results.", "values": {"sites": {"Eu1": {"isomer_shift_mm_per_s": -1.7, "quadrupole_coupling_mm_per_s": null}, "Eu2": {"isomer_shift_mm_per_s": -3.7, "quadrupole_coupling_mm_per_s": null}}, "mean_isomer_shift_mm_per_s": -3.0}, "structure": {"cell": {"a": 7.718, "b": 7.769, "c": 6.892, "beta": 114.99}, "sites": [["Eu", "2a", 0, 0, 0], ["Eu", "4h", 0, 0.2572, 0.5], ["Os", "4i", 0.366, 0, 0.8236], ["O", "4i", 0.0946, 0, 0.7189], ["O", "4i", 0.3273, 0, 0.5261], ["O", "4i", 0.3512, 0, 0.1008], ["O", "8j", 0.1319, 0.2617, 0.2086]], "relaxed_in": "r²SCAN", "starting_structure": "a guess, made by putting other elements into another crystal's structure, and relaxing or resizing it with learned potentials"}, "ground_state": {"method": "r²SCAN", "program": "dft", "energy_above_hull_meV_per_atom": 12, "magnetic_order": "ferromagnetic", "kind_of_order_is_decided_in_this_method": false}, "notes_on_the_results": {"notes": ["At Eu1 the calculation gives a quadrupole coupling eQVzz of +14.59 mm/s, from Vzz = +11.6 at 87° to its shortest bond (to O) and η = 0.15, with Vzz in 10²¹ V/m².", "At Eu2 the calculation gives a quadrupole coupling eQVzz of −23.99 mm/s, from Vzz = −19.1 along b and η = 0.18, with Vzz in 10²¹ V/m².", "No quadrupole coupling is given as a value, since the f shell isn't half full, and this calculation can't be relied on for which of its orbitals are filled.", "No hyperfine field is given, since in our tests at Eu and Gd its contact part was 3 to 8 times the whole measured field.", "The remaining notes are on the crystal's structure and ground state.", "Its Eu has a moment of about 6 μB, which marks it as trivalent, or nearly so. The real trivalent ion has no moment in its ground state, since its orbital moment, which is left out here, cancels its spin. r²SCAN also puts its one empty majority-spin 4f level at or just above the Fermi level, which closes any real gap or makes it far too narrow.", "The magnetic order is undecided, since the lowest states are too close to rank with confidence.", "r²SCAN puts europium's filled 4f states too high, which often closes a gap, and then makes its magnetic order unreliable. In that functional the crystal's electrons nearly fill whole bands, so the real one may well be a semiconductor."]}, "run_times": {"this_property": ["r²SCAN single point with electric field gradients, 2 runs (15 atoms, spin-polarised): 4.1 min (484 k-points) and 7.2 min (1,024 k-points) on 16 vCPUs (Intel Xeon)."]}}